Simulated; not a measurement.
{"formula": "V2RuGe", "space_group": "Ama2", "property": "relaxed structure and formation energy", "method": {"name": "r²SCAN", "program": "dft", "known_error": "On magnetic metals in our tests, it missed measured formation enthalpies by 0.08 eV per atom and volumes by 2% on average. Its competing phases and elements may have used any of our builds. Put on one zero, their energies agreed within 0.13 meV per atom in nine of ten, but about one magnetic run in fifty ended in another state."}, "notes": ["A learned potential took the relaxation's first steps, and DFT finished it. No distortion of lower symmetry was looked for, except any that an order of spins or orbitals brings, so the crystal may be unstable against one.", "The hull is built from a list of measured and predicted phases of these elements, in the same method. Most of those were relaxed by a learned potential and then loosely by DFT, which in a few left the potential's cell as it was.", "In our tests the cohesive energies of 22 transition metals missed by 0.4 eV per atom on average, and a compound carries its elements' errors in proportion.", "The states at the Fermi level are averaged over about 0.1 eV.", "A label such as V1 counts that element's sites, in the structure's order.", "The formation energy is relative to bcc V, hcp Ru and diamond Ge.", "Our list of phases has no other structure of this formula, so none was compared."], "caution": "Some of these results are doubtful; see the notes after them.", "values": {"formation_energy_eV_per_atom": -0.444, "energy_above_hull_meV_per_atom": 14, "cohesive_energy_eV_per_atom": 5.32, "band_gap_eV": 0.0, "states_at_fermi_level_per_eV_per_atom": 0.56, "unenhanced_sommerfeld_coefficient_mJ_per_K2_per_mol_of_atoms": 1.31, "density_g_per_cm3": 8.62, "volume_Å3_per_atom": 13.27, "magnetic_order": "antiferromagnetic", "kind_of_order_is_decided_in_this_method": false, "net_moment_μB_per_formula_unit": 0.0, "dimensions_of_bonding": 3, "is_polar": true, "nearest_neighbours_Å": {"V–V": 2.34, "V–Ru": 2.36, "Ru–Ge": 2.61}, "neighbours": {"V1": "6 V (2 at 2.34, 2 at 2.89 and 2 at 2.96 Å, the nearest two 180° apart), 4 Ge (2 at 2.63 and 2 at 2.67 Å) and 4 Ru (2 at 2.87 and 2 at 2.92 Å)", "V2": "4 Ru (1 at 2.36, 1 at 2.40 and 2 at 2.87 Å), 4 Ge (1 at 2.62 and 3 at 2.65 Å) and 6 V (2 at 2.82, 2 at 2.89 and 2 at 2.96 Å)", "Ru": "8 V (2 at 2.36 to 2.40 and 6 at 2.87 to 2.92 Å), 4 Ge (2 at 2.61, 1 at 2.66 and 1 at 2.71 Å) and 2 Ru at 2.94 Å", "Ge": "4 Ru (2 at 2.61, 1 at 2.66 and 1 at 2.71 Å) and 8 V at 2.62 to 2.67 Å [icosahedron]"}, "lowest_mixture_of_other_formulas": [{"formula": "V5RuGe2", "space_group": "P-4m2", "share_of_atoms": 0.667, "formation_energy_eV_per_atom": -0.476, "structure_is_by_analogy": true}, {"formula": "Ru2VGe", "space_group": "Fm-3m", "share_of_atoms": 0.333, "formation_energy_eV_per_atom": -0.42, "structure_is_from": "the Materials Project"}], "energy_above_that_mixture_meV_per_atom": 14}, "structure": {"cell": {"a": 4.673, "b": 6.759, "c": 6.72}, "sites": [["V", "4a", 0, 0, 0], ["V", "4b", 0.25, 0.1169, 0.3761], ["Ru", "4b", 0.25, 0.3686, 0.1237], ["Ge", "4b", 0.25, 0.251, 0.7464]], "relaxed_in": "r²SCAN", "before_relaxation": {"source": "a calculated one, made by putting other elements into a structure from the Materials Project or the Crystallography Open Database and relaxing it with the learned potential PET-OMat", "space_group": "Ama2", "cell": {"a": 4.713, "b": 6.795, "c": 6.76}, "sites": [["V", "4a", 0, 0, 0], ["V", "4b", 0.25, 0.1163, 0.3742], ["Ru", "4b", 0.25, 0.3669, 0.123], ["Ge", "4b", 0.25, 0.2503, 0.7461]]}}, "notes_on_the_results": {"notes": ["The relaxed crystal is itself among the listed phases, one built by analogy with a form of V₂FeGe.", "The magnetic order is undecided, since the lowest states are too close to rank with confidence. DFT often gives a metal weak moments that the real one lacks, so this one's may not be real."]}, "run_times": {"relaxation_and_ground_state": ["r²SCAN single point, 8 runs: from 8 s (8 atoms, 96 k-points, spin-polarised) to 2.5 min (8 atoms, 864 k-points, spin-polarised) on 4 vCPUs, summing to 6.4 min.", "r²SCAN single point, 4 runs (spin-polarised, light settings): from 13 s to 56 s (both of those: 16 atoms, 144 k-points) on 16 vCPUs, summing to 2.0 min.", "r²SCAN relaxation, 4 runs (8 atoms): from 20 s (360 k-points, 8 steps) to 2.9 min (864 k-points, spin-polarised, 5 steps) on 4 vCPUs, summing to 4.3 min.", "r²SCAN single point with band energies (8 atoms, 864 k-points, bands at 549 k-points, spin-polarised): 3.3 min on 4 vCPUs (Intel Xeon 6975P-C).", "Together these used 89 vCPU-minutes."]}}